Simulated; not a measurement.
{"formula": "Ba3Fe2TcO9", "space_group": "P-3m1", "property": "band gap", "method": {"name": "HSE06, without phonons or spin–orbit coupling", "program": "dft", "known_error": "In our tests on 44 magnetic insulators of 3d metals, HSE06 missed the measured gap, mostly an edge of absorption, by 0.7 eV on average, and was usually too wide."}, "notes": ["Whether the gap is direct is judged in the zone of the magnetic cell, which is twice as large as the crystal's primitive cell and folds its bands.", "An atomic sphere holds only a third to three quarters of a 4d or 5d ion's spin.", "The remaining notes are on the crystal's structure and ground state.", "r²SCAN+U can choose the wrong magnetic order, or give one to a crystal that really has none."], "caution": "Some of these results are doubtful; see the notes after them.", "structure": {"cell": {"a": 5.687, "c": 7.001}, "sites": [["Ba", "1a", 0, 0, 0], ["Ba", "2d", "1/3", "2/3", 0.3294], ["Fe", "2d", "1/3", "2/3", 0.8512], ["Tc", "1b", 0, 0, 0.5], ["O", "3e", 0.5, 0, 0], ["O", "6i", 0.1599, 0.8401, 0.6581]], "relaxed_in": "r²SCAN+U (U = 2.5 eV on Fe)", "starting_structure": "a calculated one from the Alexandria database"}, "values": {"band_gap_eV": 1.16, "gap_type": "indirect", "least_direct_gap_eV": 1.33, "sizes_of_the_largest_moments_within_atomic_spheres_μB": {"Fe": 3.9, "Tc": 0.52}}, "ground_state": {"method": "r²SCAN+U", "program": "dft", "energy_above_hull_meV_per_atom": 0, "band_gap_eV": 0.0, "magnetic_order": "antiferromagnetic"}, "notes_on_the_results": {"notes": ["Those differ slightly, which adds to the error of any difference between the runs, and can by itself fail a check.", "HSE06's state is the lower of two that were found with the d or f orbitals filled differently, by 15 meV per atom.", "HSE06 can hold up moments and open a false gap in a compound of a 4d or 5d metal that is really a metal, as many ruthenates and molybdates are.", "The structure was relaxed as a metal's, since r²SCAN+U leaves it no gap.", "The remaining notes are on the crystal's structure and ground state.", "The Tc ions lie on a symmetry axis and, by a rough count from the net moment, may have their d level partly filled. Uniform strains that split it led to no clearly lower state, but no run started from a Jahn–Teller distortion that alternates from ion to ion. So r²SCAN+U could have missed a gap that needs such a distortion, or an order of the orbitals or charges.", "The ground state's Fermi level lies about 0.2 eV above a gap of about 1.0 eV, with 2 electrons between them for every 30 atoms.", "The crystal comes out as a metal with its U, which suits insulators: a U favours moments, and an order of charges or orbitals that would open a gap can be missed."]}, "run_times": {"this_property": ["HSE06 single point with band energies (30 atoms, 50 k-points, bands at 9 k-points, spin-polarised): 11 min on 32 vCPUs (Intel Xeon).", "PBEsol+U single point, 4 runs (30 atoms, 9 k-points, spin-polarised): 15 to 26 s each on 4 vCPUs (Intel Xeon), summing to 90 s.", "PBEsol+U search for the lowest filling of the orbitals (30 atoms, 9 k-points, spin-polarised, light settings): 5.8 min on 4 vCPUs (Intel Xeon).", "PBEsol+U single point, 2 runs (30 atoms, 9 k-points, spin-polarised): 21 to 27 s each on 4 vCPUs (Intel Xeon).", "HSE06 single point with band energies, 3 runs (30 atoms, 50 k-points, spin-polarised): from 3.1 min (bands at 9 k-points) to 4.0 min (bands at 20 k-points) on 32 vCPUs (Intel Xeon), summing to 11 min.", "Together these used 12 vCPU-hours."]}}